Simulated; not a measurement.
{"formula": "MgCr2O4", "space_group": "Fd-3m", "property": "magnetocrystalline anisotropy and orbital moments", "method": {"name": "r²SCAN with spin–orbit coupling, in the projected form, by second variation, without the spins' canting", "program": "dft", "known_error": "On insulators with first-row d³ or high-spin d⁵ ions in our tests, it missed the measured anisotropy by up to 0.35 meV per magnetic atom. On eight of those in the DFT code, second variation missed by up to 0.13 meV, which was half of that crystal's measured value, and gave the wrong sign for one with a tiny anisotropy. r²SCAN has no unique form for spins that can tilt. On 60 random magnets with small cells, in the DFT code but with older PAW data and coarser k-meshes, the spin–orbit part in its multicollinear form, which we trust less, differed from the projected form's by a median of 21%, and had the other sign for 6."}, "notes": ["These values belong to the calculated collinear order, which may well not be the real one, and another order would have others.", "Spin–orbit coupling is added to the collinear state by second variation. In r²SCAN the spin moments within atomic spheres are Cr ±2.41 μB. This calculation leaves out the U, so its moments and gap differ from the ground state's. Without spin–orbit coupling, and on a rough k-mesh, the gap is about 2.8 eV.", "The anisotropy is for 0 K, and includes the dipolar energy. We haven't tested the orbital moments against measurements.", "The remaining notes are on the crystal's structure and ground state.", "In our tests on oxides, the gap in r²SCAN with a U missed measured ones by 0.5 eV on average, and was about as often too wide as too narrow.", "r²SCAN+U can choose the wrong magnetic order, or give one to a crystal that really has none."], "caution": "The crystal's structure or ground state is in some doubt; see the notes after the results.", "values": {"anisotropy_constant_MJ_per_m3": 0.081, "anisotropy_energy_meV_per_magnetic_atom": 0.018, "easy_axis": "a", "direction_is_clear_of_the_known_error": false, "orbital_moments_μB": {"spins along a": {"Cr": -0.022}, "spins along b": {"Cr": -0.022}}}, "structure": {"origin_choice": 2, "cell": {"a": 8.346}, "sites": [["Mg", "8a", 0.125, 0.125, 0.125], ["Cr", "16d", 0.5, 0.5, 0.5], ["O", "32e", 0.261, 0.261, 0.261]], "relaxed_in": "r²SCAN+U (U = 1 eV on Cr)", "starting_structure": "a measured one from the Crystallography Open Database"}, "ground_state": {"method": "r²SCAN+U", "program": "dft", "energy_above_hull_meV_per_atom": 0, "magnetic_order": "antiferromagnetic"}, "notes_on_the_results": {"notes": ["In the calculated order, spins are opposed in 2/3 of the Cr–Cr pairs at 2.95 Å. The real crystal's pattern can be another.", "The easy axis comes out as a. Spins at right angles to it, along b, cost 0.0183 meV per magnetic atom more, so K = 0.081 MJ/m³. K is less than semilocal functionals usually miss by in an insulator, so which direction is easier isn't settled. The order has less symmetry than the crystal, and this is for the domain whose spins are reversed by the shortest step along [101] and kept by that along [011].", "In meV per magnetic atom, the energy along b less that along a is made of −0.0083 from spin–orbit coupling in second variation and +0.0266 from the dipolar fields between the atoms (without a sample's shape). Half the change in each element's spin–orbit energy is Mg +0.0000, Cr −0.0077, O −0.0007. That splits what two elements cause together equally between them, and would add up to the first part if second order were exact.", "Orbital moments are means over a site's atoms, projected on orthogonalised (Löwdin) atomic orbitals, in second variation, and positive where parallel to the atom's spin.", "The dipolar part is summed over the spin density of the run without spin–orbit coupling. It leaves out each atom's field on itself, taking an atom to be all the points that lie nearest to it. With touching spheres as the atoms, it would be +0.0267 meV per magnetic atom, in place of +0.0266.", "In its projected form, r²SCAN sees the spin density only along the direction that is being tested, so a tilt of the spins away from that direction has no exchange field. Symmetry lets the spins cant when they lie along some of these directions. The projected form leaves out the energy of that canting, which can exceed the whole anisotropy, and reverse its sign. Second variation in the multicollinear form, which includes canting but can also give an ion a false anisotropy, above all one of spin ½, would make the whole energy along b less that along a +0.0190 meV per magnetic atom, in place of +0.0183.", "The finest k-mesh has 256 points, with a smearing of 0.05 eV. The directions are compared by their free energies at that smearing. The PAW data and the cutoff, of 594 eV, are the defaults of the DFT code.", "The remaining notes are on the crystal's structure and ground state.", "In its magnetic order, a distortion strains the crystal by up to 0.3% and shifts atoms by up to 0.01 Å, which is averaged out in the structure that is given."]}, "run_times": {"this_property": ["r²SCAN single point (28 atoms, 32 k-points, spin-polarised): 20 s on 4 vCPUs (Intel Xeon).", "NumPy and SciPy, dipolar sum over the spin density: 20 s on 4 vCPUs (Intel Xeon).", "r²SCAN single point with force-theorem magnetic anisotropy, continued from the converged state, 3 runs (28 atoms, 32 k-points, spin-polarised): from 95 s to 6.8 min (256-point k-mesh for the non-self-consistent bands) on 4 vCPUs (Intel Xeon), summing to 13 min.", "Together these used 54 vCPU-minutes."]}}